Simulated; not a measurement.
{"series": "Core levels of the products of the adsorption of aldehydes and ketones on dried amorphous SiO₂, with strained, exposed Si and 1.4 free OH per nm²", "what_changes": "the groups on the carbonyl", "about": "These values are gathered from the members' own records, and the series may have further members that aren't given here. A pair of members is compared in the methods that have both. The methods disagree on it if two put it in opposite orders, each by more than any stated margin, and it's otherwise too close to tell if one is within that margin. Signs are counted likewise. A percentage is null where the mean size is within the margin. Agreement between methods doesn't show that they're right.", "quantities": [{"quantity": "O 1s binding energy from the clean face's vacuum level, in eV", "methods_and_checks": ["Plane-wave PAW DFT in VASP 6.6.1, as the difference of total energies with and without a core hole, corrected on a surface for the hole's periodic images. Each functional takes the same structure, which r²SCAN+rVV10 in our DFT code relaxed, mostly from a learned potential's proposal. Each element's binding energies are tied to one measured line, so the functionals' agreement on their size shows little, and it's their changes between members that test them. The runs have a frozen core, and on our test molecules r²SCAN's 2p shifts of Al, Si, P and S were on average 6 to 7% larger than all-electron PySCF's, by up to 0.6 eV, and some metals' were off by as large a share or more. A small shift whose initial- and final-state parts nearly cancel can be off by a larger one. A member with unlike atoms of an element gives the sort that its note names. Unless the quantity names an element, that atom can be of another element from one member to the next, as the one that binds comes first. Outside metals each face has its own zero, its vacuum level, so a change of binding energy between faces includes that of their potentials, and spectra wouldn't show it as it stands. Members can differ in their site and coverage, and their own records have the known errors."], "members": [{"member": "MeCHO", "note": "1s of O in C2H4O, bonded to C, and to Si of the surface; its sort is unchecked against measurements", "r²SCAN": 537.97, "HSE06": 537.97, "PBEsol": 538.02}, {"member": "acetone", "note": "1s of O in C3H6O, bonded to C, and to Si of the surface; its sort is unchecked against measurements", "r²SCAN": 537.93, "HSE06": 537.92, "PBEsol": 537.98}, {"member": "butanal", "note": "1s of O in C4H8O, bonded to C, and to Si of the surface; its sort is unchecked against measurements", "r²SCAN": 538.05, "HSE06": 538.05, "PBEsol": 538.09}, {"member": "benzaldehyde", "note": "1s of O in C7H6O, bonded to C, and to Si of the surface; its sort is unchecked against measurements", "r²SCAN": 537.97, "HSE06": 537.99, "PBEsol": 538.04}], "agreement": {"margin": 0.1, "all methods": {"on_each_member's_sign": {"agree": 4, "disagree": 0}, "on_each_pair's_order": {"agree": 1, "disagree": 0, "too_close_to_tell": 5}}, "HSE06 against r²SCAN": {"on_each_member's_sign": {"agree": 4, "disagree": 0}, "on_each_pair's_order": {"agree": 1, "disagree": 0, "too_close_to_tell": 5}, "mean_difference": 0.0025, "mean_absolute_difference_as_percent_of_the_mean_size": 0.0, "mean_absolute_difference_in_changes_between_members_as_percent_of_their_mean_size": null}, "PBEsol against r²SCAN": {"on_each_member's_sign": {"agree": 4, "disagree": 0}, "on_each_pair's_order": {"agree": 1, "disagree": 0, "too_close_to_tell": 5}, "mean_difference": 0.0525, "mean_absolute_difference_as_percent_of_the_mean_size": 0.0, "mean_absolute_difference_in_changes_between_members_as_percent_of_their_mean_size": null}}}, {"quantity": "shift of the named atom's line from the free molecule's, in eV", "methods_and_checks": ["Plane-wave PAW DFT in VASP 6.6.1, as the difference of total energies with and without a core hole, corrected on a surface for the hole's periodic images. Each functional takes the same structure, which r²SCAN+rVV10 in our DFT code relaxed, mostly from a learned potential's proposal. Each element's binding energies are tied to one measured line, so the functionals' agreement on their size shows little, and it's their changes between members that test them. The runs have a frozen core, and on our test molecules r²SCAN's 2p shifts of Al, Si, P and S were on average 6 to 7% larger than all-electron PySCF's, by up to 0.6 eV, and some metals' were off by as large a share or more. A small shift whose initial- and final-state parts nearly cancel can be off by a larger one. A member with unlike atoms of an element gives the sort that its note names. Unless the quantity names an element, that atom can be of another element from one member to the next, as the one that binds comes first. Outside metals each face has its own zero, its vacuum level, so a change of binding energy between faces includes that of their potentials, and spectra wouldn't show it as it stands. Members can differ in their site and coverage, and their own records have the known errors."], "members": [{"member": "MeCHO", "note": "1s of O in C2H4O, bonded to C, and to Si of the surface; counted from free MeCHO's O bonded to C; its sort is unchecked against measurements", "r²SCAN": -0.48, "HSE06": -0.49, "PBEsol": -0.55}, {"member": "acetone", "note": "1s of O in C3H6O, bonded to C, and to Si of the surface; counted from free acetone's O bonded to C; its sort is unchecked against measurements", "r²SCAN": 0.15, "HSE06": 0.12, "PBEsol": 0.1}, {"member": "butanal", "note": "1s of O in C4H8O, bonded to C, and to Si of the surface; counted from free butanal's O bonded to C; its sort is unchecked against measurements", "r²SCAN": -0.15, "HSE06": -0.15, "PBEsol": -0.2}, {"member": "benzaldehyde", "note": "1s of O in C7H6O, bonded to C, and to Si of the surface; counted from free benzaldehyde's O bonded to C; its sort is unchecked against measurements", "r²SCAN": 0.57, "HSE06": 0.59, "PBEsol": 0.55}], "agreement": {"margin": 0.1, "all methods": {"on_each_member's_sign": {"agree": 3, "disagree": 0, "too_close_to_tell": 1}, "on_each_pair's_order": {"agree": 6, "disagree": 0}}, "HSE06 against r²SCAN": {"on_each_member's_sign": {"agree": 4, "disagree": 0}, "on_each_pair's_order": {"agree": 6, "disagree": 0}, "mean_difference": -0.005, "mean_absolute_difference_as_percent_of_the_mean_size": 4.4, "mean_absolute_difference_in_changes_between_members_as_percent_of_their_mean_size": 4.6}, "PBEsol against r²SCAN": {"on_each_member's_sign": {"agree": 3, "disagree": 0, "too_close_to_tell": 1}, "on_each_pair's_order": {"agree": 6, "disagree": 0}, "mean_difference": -0.0475, "mean_absolute_difference_as_percent_of_the_mean_size": 14.1, "mean_absolute_difference_in_changes_between_members_as_percent_of_their_mean_size": 4.3}}}, {"quantity": "C 1s binding energy from the clean face's vacuum level, in eV", "methods_and_checks": ["Plane-wave PAW DFT in VASP 6.6.1, as the difference of total energies with and without a core hole, corrected on a surface for the hole's periodic images. Each functional takes the same structure, which r²SCAN+rVV10 in our DFT code relaxed, mostly from a learned potential's proposal. Each element's binding energies are tied to one measured line, so the functionals' agreement on their size shows little, and it's their changes between members that test them. The runs have a frozen core, and on our test molecules r²SCAN's 2p shifts of Al, Si, P and S were on average 6 to 7% larger than all-electron PySCF's, by up to 0.6 eV, and some metals' were off by as large a share or more. A small shift whose initial- and final-state parts nearly cancel can be off by a larger one. A member with unlike atoms of an element gives the sort that its note names. Unless the quantity names an element, that atom can be of another element from one member to the next, as the one that binds comes first. Outside metals each face has its own zero, its vacuum level, so a change of binding energy between faces includes that of their potentials, and spectra wouldn't show it as it stands. Members can differ in their site and coverage, and their own records have the known errors."], "members": [{"member": "MeCHO", "note": "1s of C in C2H4O, bonded to H, O and C, and to O of the surface; its sort is unchecked against measurements", "r²SCAN": 293.93, "HSE06": 294.03, "PBEsol": 293.85}, {"member": "acetone", "note": "1s of C in C3H6O, bonded to O and 2 C, and to O of the surface; its sort is unchecked against measurements", "r²SCAN": 294.1, "HSE06": 294.24, "PBEsol": 294.08}, {"member": "butanal", "note": "1s of C in C4H8O, bonded to H, O and C, and to O of the surface; its sort is unchecked against measurements", "r²SCAN": 293.91, "HSE06": 294.02, "PBEsol": 293.83}, {"member": "benzaldehyde", "note": "1s of C in C7H6O, bonded to H, O and C, and to O of the surface; its sort is unchecked against measurements", "r²SCAN": 293.8, "HSE06": 293.94, "PBEsol": 293.72}], "agreement": {"margin": 0.1, "all methods": {"on_each_member's_sign": {"agree": 4, "disagree": 0}, "on_each_pair's_order": {"agree": 3, "disagree": 0, "too_close_to_tell": 3}}, "HSE06 against r²SCAN": {"on_each_member's_sign": {"agree": 4, "disagree": 0}, "on_each_pair's_order": {"agree": 3, "disagree": 0, "too_close_to_tell": 3}, "mean_difference": 0.122, "mean_absolute_difference_as_percent_of_the_mean_size": 0.0, "mean_absolute_difference_in_changes_between_members_as_percent_of_their_mean_size": 16.3}, "PBEsol against r²SCAN": {"on_each_member's_sign": {"agree": 4, "disagree": 0}, "on_each_pair's_order": {"agree": 5, "disagree": 0, "too_close_to_tell": 1}, "mean_difference": -0.065, "mean_absolute_difference_as_percent_of_the_mean_size": 0.0, "mean_absolute_difference_in_changes_between_members_as_percent_of_their_mean_size": 19.6}}}, {"quantity": "shift from the substrate's own line, of a surface atom that the species has changed, in eV", "methods_and_checks": ["Plane-wave PAW DFT in VASP 6.6.1, as the difference of total energies with and without a core hole, corrected on a surface for the hole's periodic images. Each functional takes the same structure, which r²SCAN+rVV10 in our DFT code relaxed, mostly from a learned potential's proposal. Each element's binding energies are tied to one measured line, so the functionals' agreement on their size shows little, and it's their changes between members that test them. The runs have a frozen core, and on our test molecules r²SCAN's 2p shifts of Al, Si, P and S were on average 6 to 7% larger than all-electron PySCF's, by up to 0.6 eV, and some metals' were off by as large a share or more. A small shift whose initial- and final-state parts nearly cancel can be off by a larger one. A member with unlike atoms of an element gives the sort that its note names. Unless the quantity names an element, that atom can be of another element from one member to the next, as the one that binds comes first. Outside metals each face has its own zero, its vacuum level, so a change of binding energy between faces includes that of their potentials, and spectra wouldn't show it as it stands. Members can differ in their site and coverage, and their own records have the known errors."], "members": [{"member": "MeCHO", "note": "2p3/2 of surface Si bonded to 3 O, and to O of the species; its sort is unchecked against measurements", "r²SCAN": -0.12, "HSE06": -0.11, "PBEsol": -0.1}, {"member": "acetone", "note": "2p3/2 of surface Si bonded to 3 O, and to O of the species; its sort is unchecked against measurements", "r²SCAN": -0.04, "HSE06": -0.03, "PBEsol": -0.03}, {"member": "butanal", "note": "2p3/2 of surface Si bonded to 3 O, and to O of the species; its sort is unchecked against measurements", "r²SCAN": -0.06, "HSE06": -0.05, "PBEsol": -0.05}, {"member": "benzaldehyde", "note": "2p3/2 of surface Si bonded to 3 O, and to O of the species; its sort is unchecked against measurements", "r²SCAN": -0.12, "HSE06": -0.1, "PBEsol": -0.09}], "agreement": {"margin": 0.1, "all methods": {"on_each_member's_sign": {"agree": 0, "disagree": 0, "too_close_to_tell": 4}, "on_each_pair's_order": {"agree": 0, "disagree": 0, "too_close_to_tell": 6}}, "HSE06 against r²SCAN": {"on_each_member's_sign": {"agree": 1, "disagree": 0, "too_close_to_tell": 3}, "on_each_pair's_order": {"agree": 0, "disagree": 0, "too_close_to_tell": 6}, "mean_difference": 0.0125, "mean_absolute_difference_as_percent_of_the_mean_size": null, "mean_absolute_difference_in_changes_between_members_as_percent_of_their_mean_size": null}, "PBEsol against r²SCAN": {"on_each_member's_sign": {"agree": 0, "disagree": 0, "too_close_to_tell": 4}, "on_each_pair's_order": {"agree": 0, "disagree": 0, "too_close_to_tell": 6}, "mean_difference": 0.0175, "mean_absolute_difference_as_percent_of_the_mean_size": null, "mean_absolute_difference_in_changes_between_members_as_percent_of_their_mean_size": null}}}]}